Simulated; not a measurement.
{"formula": "Rh2VSi", "space_group": "I4/mmm", "property": "electric field gradients and quadrupole couplings", "method": {"name": "r²SCAN", "program": "dft", "known_error": "In our tests on 74 crystals, none a known magnet or with a U, 83 quadrupole couplings lay typically 10% from the measured ones, but small ones can be far off, and in four salts with nearly degenerate d orbitals Fe's Mössbauer splittings were mostly 1.6 to 3 times too large."}, "notes": ["The gradients are for atoms at rest. Vzz is the tensor's principal value of largest size. A coupling is the size of eQVzz/h, for the isotope's tabulated quadrupole moment Q (Stone, IAEA, INDC(NDS)-0833, 2021).", "The gradients are those of the magnetic state, whose order, uneven filling of the orbitals or slight distortion can give a site a gradient or an asymmetry that the structure's symmetry forbids. Where it makes a site's atoms differ, the largest is given. An NQR line leaves out the hyperfine field of that order, which would split it.", "The remaining notes are on the crystal's structure and ground state.", "r²SCAN can give a metal moments that are too large, or that the real one lacks, and can choose the wrong order."], "caution": "Some of these results are doubtful; see the notes after them.", "structure": {"cell": {"a": 3.873, "c": 6.992}, "sites": [["Rh", "4d", 0, 0.5, 0.25], ["V", "2a", 0, 0, 0], ["Si", "2b", 0, 0, 0.5]], "relaxed_in": "r²SCAN", "starting_structure": "a calculated one from the Alexandria database"}, "values": {"sites": {"Rh": {"Vzz_1e21_V_per_m2": 2.12, "asymmetry": 0.0}, "V": {"Vzz_1e21_V_per_m2": 1.11, "asymmetry": 0.0, "Vzz_axis": "along c", "isotope": "51V", "quadrupole_coupling_size_MHz": 1.4, "highest_NQR_line_MHz": 0.299}, "Si": {"Vzz_1e21_V_per_m2": 0.43, "asymmetry": 0.0}}}, "ground_state": {"method": "r²SCAN", "program": "dft", "energy_above_hull_meV_per_atom": 32, "magnetic_order": "antiferromagnetic"}, "notes_on_the_results": {"notes": ["By Löwdin's projections, V's d orbitals hold 3.83 electrons, and dxy + dx²−y² − (dxz + dyz)/2 − dz² is +0.15, with z along the axis of Vzz. These counts move charge from anions to cations, so they compare only between sites with like neighbours, and to about 0.03 electron. A positive imbalance makes Vzz more positive, but uneven p orbitals, which aren't counted, often outweigh it.", "At Rh and Si, a coarser mesh of k-points may change the gradient by up to a quarter, or by 0.04 × 10²¹ V/m² where it is small."]}, "run_times": {"this_property": ["r²SCAN single point with electric field gradients, 2 runs (16 atoms, spin-polarised): 21 s (486 k-points) and 30 s (864 k-points) on 16 vCPUs (AMD EPYC).", "r²SCAN single point (16 atoms, 1,152 k-points, spin-polarised): 51 s on 16 vCPUs (AMD EPYC).", "Together these used 27 vCPU-minutes."]}}